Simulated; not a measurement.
{"series": "Adatoms on Ru(0001) with a quarter monolayer of C", "what_changes": "the adatom", "about": "These values are gathered from the members' own records, and the series may have further members that aren't given here. A pair of members is compared in the methods that have both. The methods disagree on it if two put it in opposite orders, each by more than any stated margin, and it's otherwise too close to tell if one is within that margin. Signs are counted likewise. A percentage is null where the mean size is within the margin. Agreement between methods doesn't show that they're right.", "quantities": [{"quantity": "barrier for hopping, in the easiest direction, in eV", "methods_and_checks": ["Plane-wave PAW in the DFT code. Sites and paths were searched on a learned potential that was corrected to each member's first method, and were converged in every semilocal one, while any hybrid's values are single points. A barrier for hopping is the highest saddle on the lowest route that was found from the adatom's lowest site to a copy of it, less that site's energy. On flat faces, mostly of metals, r²SCAN+rVV10's barriers have a median error of 26% against 87 measurements, which misses our mark of 20%. No strained, capped, alloyed or partly covered metal was among them."], "members": [{"member": "Co", "note": "Its own record lists a doubt.", "r²SCAN+rVV10": 0.448, "PBEsol": 0.822, "RPBE": 0.634}, {"member": "Cu", "r²SCAN+rVV10": 0.275, "PBEsol": 0.307, "RPBE": 0.207}, {"member": "Mo", "r²SCAN+rVV10": 0.57, "PBEsol": 0.582, "RPBE": 0.527}], "agreement": {"margin": 0.02, "all methods": {"on_each_member's_sign": {"agree": 3, "disagree": 0}, "on_each_pair's_order": {"agree": 2, "disagree": 1}}, "PBEsol against r²SCAN+rVV10": {"on_each_member's_sign": {"agree": 3, "disagree": 0}, "on_each_pair's_order": {"agree": 2, "disagree": 1}, "mean_difference": 0.139, "mean_absolute_difference_as_percent_of_the_mean_size": 32.3, "mean_absolute_difference_in_changes_between_members_as_percent_of_their_mean_size": 122.7}, "RPBE against r²SCAN+rVV10": {"on_each_member's_sign": {"agree": 3, "disagree": 0}, "on_each_pair's_order": {"agree": 2, "disagree": 1}, "mean_difference": 0.025, "mean_absolute_difference_as_percent_of_the_mean_size": 23.0, "mean_absolute_difference_in_changes_between_members_as_percent_of_their_mean_size": 86.1}}}, {"quantity": "adsorption energy, in eV", "methods_and_checks": ["Plane-wave PAW in the DFT code. Sites and paths were searched on a learned potential that was corrected to each member's first method, and were converged in every semilocal one, while any hybrid's values are single points. An adsorption energy is from the clean slab and the free atom, and is negative where the atom binds. Against 26 measured adsorption energies of metal atoms, nearly all on metals, r²SCAN+rVV10's median error is 26% (0.53 eV; always guessing the measured median gives 15%), and it binds too strongly in 21. That misses our mark of 10%."], "members": [{"member": "Co", "note": "Its own record lists a doubt.", "r²SCAN+rVV10": -4.022, "PBEsol": -4.82, "RPBE": -3.518}, {"member": "Cu", "r²SCAN+rVV10": -3.546, "PBEsol": -3.535, "RPBE": -2.628}, {"member": "Mo", "r²SCAN+rVV10": -4.654, "PBEsol": -5.793, "RPBE": -4.447}, {"member": "Ru", "note": "Its own record lists a doubt, and the adatom is only metastable on the surface. A rearranged structure has an adsorption energy of -6.44 eV in r²SCAN+rVV10.", "r²SCAN+rVV10": -5.599, "PBEsol": -6.725, "RPBE": -5.149}, {"member": "W", "note": "Its own record lists a doubt, and the adatom is only metastable on the surface. A rearranged structure has an adsorption energy of -7.99 eV in r²SCAN+rVV10.", "r²SCAN+rVV10": -6.899, "PBEsol": -7.832, "RPBE": -6.366}], "agreement": {"margin": 0.02, "all methods": {"on_each_member's_sign": {"agree": 5, "disagree": 0}, "on_each_pair's_order": {"agree": 10, "disagree": 0}}, "PBEsol against r²SCAN+rVV10": {"on_each_member's_sign": {"agree": 5, "disagree": 0}, "on_each_pair's_order": {"agree": 10, "disagree": 0}, "mean_difference": -0.797, "mean_absolute_difference_as_percent_of_the_mean_size": 16.2, "mean_absolute_difference_in_changes_between_members_as_percent_of_their_mean_size": 31.7}, "RPBE against r²SCAN+rVV10": {"on_each_member's_sign": {"agree": 5, "disagree": 0}, "on_each_pair's_order": {"agree": 10, "disagree": 0}, "mean_difference": 0.522, "mean_absolute_difference_as_percent_of_the_mean_size": 10.6, "mean_absolute_difference_in_changes_between_members_as_percent_of_their_mean_size": 18.2}}}]}